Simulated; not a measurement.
{"formula": "BiSc2MoO8", "space_group": "Cmmm", "property": "phonon spectrum", "method": {"name": "harmonic phonons by finite displacements in r²SCAN", "program": "Our DFT code for the forces and phonopy 4.13 for the interpolation, with our own scripts for the force constants and sums", "known_error": "In our tests of r²SCAN, 11 of 136 crystals with a measured structure had an imaginary mode, and in 7 crystals whose lowest mode was at 20i to 73i cm⁻¹, VASP's lay within 9 cm⁻¹ of it."}, "notes": ["The force constants are from frozen waves at 6 distinct wavevectors, on a superlattice that is at least 9 Å across.", "The electrons are smeared by 0.15 eV, which weakens any anomaly that comes from the Fermi surface.", "The zone's boundary is listed only where a wave doubles the cell.", "In a metal an imaginary mode can depend on the functional: in our test on a compound without moments, one of about 70i cm⁻¹ in r²SCAN was a real 75 in PBEsol.", "The k-points can move a metal's low modes far: in our tests a denser mesh raised one by half in one metal, and made a large imaginary one real in another.", "The dispersion's lines are in the reciprocal axes of the conventional cell, and run from Γ up to the wave that doubles the primitive cell. A point with * is interpolated, which is least sure for the lowest branches, and can make a real mode imaginary. On a superlattice under 10 Å across, a low mode with * can be off by half or more, as one was in our test of HfVGe.", "A negative frequency is an imaginary one.", "Wavevectors q are in the reciprocal axes of the conventional cell.", "The vibrations are calculated without spin–orbit coupling, which can shift them with such heavy atoms."], "caution": "Some of these results are doubtful; see the notes after them.", "structure": {"cell": {"a": 6.711, "b": 6.867, "c": 6.477}, "sites": [["Bi", "2a", 0, 0, 0], ["Sc", "4l", 0, 0.5, 0.256], ["Mo", "2d", 0, 0, 0.5], ["O", "4g", 0.3158, 0, 0], ["O", "4h", 0.286, 0, 0.5], ["O", "8n", 0, 0.1909, 0.2804]], "relaxed_in": "r²SCAN", "starting_structure": "a calculated one from the Alexandria database"}, "values": {"has_imaginary_modes": true, "most_imaginary_frequency_cm-1": -498, "most_imaginary_at": "q = (1/2, 1/2, 1/2)", "highest_frequency_cm-1": 799, "optical_frequencies_at_gamma_cm-1": [46, 100, 121, 158, 179, 180, 192, 224, 245, 245, 248, 261, 276, 320, 324, 345, 351, 353, 398, 399, 407, 427, 431, 451, 489, 490, 499, 526, 535, 560, 626, 644, 786], "frequencies_at_zone_boundary_cm-1": {"q = (1/2, 1/2, 1/2)": [-498, 81, 116, 130, 144, 156, 158, 178, 186, 201, 225, 228, 236, 254, 277, 278, 288, 288, 290, 317, 334, 374, 387, 406, 434, 447, 459, 460, 461, 499, 541, 543, 582, 637, 708, 756], "q = (0, 0, 1/2)": [-252, 54, 77, 82, 94, 159, 164, 168, 173, 175, 224, 235, 236, 245, 252, 277, 281, 306, 317, 323, 348, 402, 414, 420, 431, 440, 465, 469, 480, 481, 533, 541, 584, 598, 680, 778], "q = (1, 0, 1/2)": [-185, 46, 84, 85, 100, 156, 182, 186, 187, 188, 211, 228, 250, 254, 264, 269, 271, 315, 333, 342, 356, 375, 390, 414, 416, 437, 457, 465, 473, 478, 494, 538, 568, 673, 692, 762], "q = (1, 0, 0)": [35, 50, 56, 78, 134, 144, 166, 182, 184, 206, 209, 230, 240, 241, 252, 254, 332, 346, 356, 358, 365, 387, 400, 403, 407, 429, 442, 457, 475, 493, 529, 537, 552, 647, 711, 762], "q = (1/2, 1/2, 0)": [51, 52, 113, 144, 147, 156, 157, 175, 179, 186, 230, 237, 255, 256, 260, 261, 284, 316, 336, 363, 367, 394, 395, 398, 404, 422, 449, 463, 494, 520, 545, 545, 577, 620, 724, 760]}, "dispersion_cm-1": {"(ζ, 0, 0)": {"ζ = 0": [0, 0, 0, 46, 100, 121, 158, 179, 180, 192, 224, 245, 245, 248, 261, 276, 320, 324, 345, 351, 353, 398, 399, 407, 427, 431, 451, 489, 490, 499, 526, 535, 560, 626, 644, 786], "ζ = 1/2*": [47, 53, 105, 118, 133, 159, 174, 180, 193, 198, 233, 237, 262, 267, 267, 275, 301, 333, 338, 344, 359, 377, 394, 402, 404, 418, 438, 455, 511, 534, 537, 542, 544, 649, 668, 796], "ζ = 1": [35, 50, 56, 78, 134, 144, 166, 182, 184, 206, 209, 230, 240, 241, 252, 254, 332, 346, 356, 358, 365, 387, 400, 403, 407, 429, 442, 457, 475, 493, 529, 537, 552, 647, 711, 762]}, "(0, ζ, 0)": {"ζ = 0": [0, 0, 0, 46, 100, 121, 158, 179, 180, 192, 224, 245, 245, 248, 261, 276, 320, 324, 345, 351, 353, 398, 399, 407, 427, 431, 451, 489, 490, 499, 526, 535, 560, 626, 644, 786], "ζ = 5/12*": [-52, 49, 51, 112, 118, 131, 162, 170, 177, 194, 214, 229, 246, 248, 259, 264, 268, 331, 348, 360, 373, 389, 411, 414, 429, 442, 451, 467, 490, 494, 511, 568, 571, 620, 649, 780], "ζ = 1/2*": [-47, 50, 52, 119, 135, 137, 156, 168, 180, 187, 220, 223, 227, 246, 258, 261, 278, 333, 349, 364, 370, 393, 411, 413, 429, 446, 451, 458, 488, 490, 512, 568, 572, 619, 665, 775], "ζ = 1": [35, 50, 56, 78, 134, 144, 166, 182, 184, 206, 209, 230, 240, 241, 252, 254, 332, 346, 356, 358, 365, 387, 400, 403, 407, 429, 442, 457, 475, 493, 529, 537, 552, 647, 711, 762]}, "(0, 0, ζ)": {"ζ = 0": [0, 0, 0, 46, 100, 121, 158, 179, 180, 192, 224, 245, 245, 248, 261, 276, 320, 324, 345, 351, 353, 398, 399, 407, 427, 431, 451, 489, 490, 499, 526, 535, 560, 626, 644, 786], "ζ = 1/4*": [-80, 40, 48, 61, 101, 129, 133, 172, 180, 200, 211, 224, 224, 247, 268, 281, 303, 307, 314, 334, 350, 405, 418, 418, 420, 426, 460, 486, 487, 489, 532, 534, 567, 610, 670, 782], "ζ = 1/2": [-252, 54, 77, 82, 94, 159, 164, 168, 173, 175, 224, 235, 236, 245, 252, 277, 281, 306, 317, 323, 348, 402, 414, 420, 431, 440, 465, 469, 480, 481, 533, 541, 584, 598, 680, 778]}}, "density_of_states": {"bin_width_cm-1": 40, "percent_of_modes": [0, 4, 5, 6, 10, 8, 9, 6, 6, 6, 8, 8, 5, 5, 2, 1, 3, 1, 0, 2], "percent_imaginary": 2.1}, "mean_frequency_cm-1": null, "zero_point_energy_meV_per_atom": null, "vibrational_entropy_J_per_K_mol_atoms": null, "isochoric_heat_capacity_J_per_K_mol_atoms": null}, "ground_state": {"method": "r²SCAN", "program": "our DFT code", "energy_above_hull_meV_per_atom": 103, "magnetic_order": "none"}, "notes_on_the_results": {"notes": ["The imaginary modes weren't calculated again with more k-points, although too few can make one where the bands are steep.", "There are imaginary modes at 3 of the 6 wavevectors that were calculated. The lowest calculated mode is 498i cm⁻¹ at q = (1/2, 1/2, 1/2). It has 90% of its kinetic energy on O. O moves furthest. So the crystal, as calculated, would distort at 0 K.", "The sums over the modes don't count as values, since they need every mode to be real. With every imaginary mode, which is 2.1% of all, taken as a real one of the same size, the sums over the zone give a mean frequency of 340 cm⁻¹, a zero-point energy of 63.2 meV per atom, and at 298 K an entropy of 19.9 and a heat capacity of 19.6 J/(K·mol of atoms). The lowest gap in the spectrum runs from 584 to 598 cm⁻¹.", "It's calculated as a metal, without LO–TO splitting, so if the real crystal has a gap, the top of each band of modes may be too low."]}, "run_times": {"this_property": ["Our DFT code, r²SCAN single point (12 atoms, 512 k-points): 20 s on 4 vCPUs (AMD EPYC).", "Our DFT code, r²SCAN single point, 54 runs: from 21 s (12 atoms, 512 k-points) to 75 s (24 atoms, 256 k-points) on 16 vCPUs, summing to 37 min.", "phonopy, phonon spectrum and thermal properties from given force constants (12 atoms): 2 s on 4 vCPUs (Intel Xeon).", "phonopy, phonon density of states from given force constants (12 atoms): 1 s on 4 vCPUs (Intel Xeon).", "phonopy, phonon dispersion from given force constants (12 atoms): 2 s on 4 vCPUs (Intel Xeon).", "Together these used 9.8 vCPU-hours."]}}